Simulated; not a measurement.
{"material": "amorphous Sb₃₂Se₆₃S₅", "nominal_atomic_percent": {"S": 5.0, "Sb": 32.0, "Se": 63.0}, "how_its_cells_were_made": "A learned potential (a NEP) cooled 6 melts of about 100 atoms (starting temperature 1200 K) at 0.7 K/ps, under 0.3 GPa, and another, PET-MAD, annealed them. VASP, in r²SCAN+rVV10 without spin, then relaxed each glass's atoms and volume at 0 K. The melts were cooled under a load, which was chosen to bring six trial glasses near their measured densities. So fast a quench leaves more disorder than a real glass has, and the composition may really crystallise or unmix.", "cell": "Number 3 of 6. One cell's values scatter about the glass's.", "atoms_in_the_cell": {"S": 5, "Sb": 32, "Se": 63}, "structure": {"method": "A learned potential's quench, last relaxed in r²SCAN+rVV10 by our DFT code.", "cubic_cell_side_angstrom": 14.387, "positions_angstrom": {"S": [[1.53, 4.66, 13.62], [5.12, 0.82, 9.93], [7.84, 10.47, 0.6], [11.58, 5.3, 6.25], [9.07, 7.88, 6.61]], "Sb": [[3.21, 0.93, 5.3], [8.45, 1.11, 13.95], [5.78, 7.22, 4.75], [4.93, 11.61, 4.84], [14.13, 3.82, 11.57], [9.47, 5.83, 5.06], [12.18, 7.71, 6.35], [10.93, 1.24, 11.15], [6.75, 12.64, 1.02], [6.3, 7.58, 14.25], [10.37, 10.03, 8.28], [10.09, 6.19, 0.13], [14.11, 1.74, 8.17], [1.11, 9.31, 4.91], [14.1, 12.45, 2.6], [7.66, 9.55, 2.86], [3.58, 13.16, 8.53], [14.35, 10.28, 9.95], [2.09, 4.87, 8.84], [3.42, 6.1, 12.39], [11.41, 8.51, 12.17], [7.98, 4.29, 11.22], [7.72, 7.22, 8.58], [6.2, 3.37, 4.45], [6.1, 2.4, 8.27], [11.59, 14.17, 0.38], [14.14, 5.06, 3.65], [3.45, 9.8, 12.08], [2.89, 13.55, 1.17], [7.02, 13.66, 10.4], [4.71, 9.34, 7.95], [0.08, 6.38, 0.29]], "Se": [[1.22, 1.85, 1.66], [1.65, 6.28, 2.44], [0.26, 6.04, 10.32], [9.46, 13.44, 12.8], [2.88, 10.99, 7.07], [10.55, 2.65, 13.36], [13.65, 10.58, 6.38], [5.02, 9.05, 2.99], [8.22, 13.16, 8.06], [12.55, 1.53, 6.03], [7.97, 3.58, 2.42], [0.42, 3.95, 7.03], [2.16, 13.07, 3.74], [7.94, 7.06, 2.07], [1.38, 12.49, 10.87], [2.69, 8.06, 13.95], [0.4, 7.33, 6.4], [1.82, 2.72, 10.31], [4.88, 1.24, 2.11], [5.73, 4.45, 9.85], [11.1, 8.54, 0.4], [3.26, 2.11, 13.11], [9.94, 3.25, 3.63], [10.76, 10.81, 3.07], [3.77, 7.4, 6.37], [11.22, 11.86, 9.98], [9.48, 0.27, 1.8], [1.26, 14.3, 6.68], [5.25, 11.69, 9.95], [5.38, 8.19, 11.5], [9.47, 5.51, 9.45], [4.43, 11.48, 0.87], [0.76, 12.38, 0.21], [10.48, 13.62, 8.53], [14.05, 0.95, 12.69], [9.28, 1.4, 5.07], [13.82, 9.02, 2.83], [13.16, 0.47, 2.53], [3.9, 3.01, 7.02], [8.59, 1.87, 10.14], [12.09, 8.22, 9.08], [1.25, 2.58, 3.87], [7.56, 4.61, 6.35], [5.27, 13.82, 6.49], [8.43, 9.42, 9.84], [8.37, 7.08, 12.71], [10.43, 2.12, 6.94], [11.85, 11.61, 1.03], [3.51, 2.84, 1.15], [7.08, 12.73, 3.61], [6.58, 10.26, 6.31], [12.41, 7.34, 3.51], [12.97, 4.45, 1.4], [12.97, 12.68, 5.6], [10.69, 12.4, 4.71], [13.67, 9.77, 12.42], [4.05, 14.35, 13.21], [12.15, 3.19, 9.7], [4.63, 5.19, 3.57], [13.81, 13.83, 10.99], [2.18, 8.84, 10.01], [5.35, 5.16, 13.9], [11.91, 5.94, 12.47]]}}, "density": {"method": "The volume that VASP's r²SCAN+rVV10 gave after the learned potential's quench.", "known_error": "It was about 4% under the measured density in 32 chalcogenide glasses and films.", "g_per_cm3": 5.04}, "thermal_conductivity": {"method": "Calculated by the harmonic theory of Allen and Feldman, in r²SCAN+rVV10 without spin, by our plane-wave PAW DFT code. That relaxed the cell's atoms again at its volume, to 0.003 eV/Å, and found its force constants by perturbation theory, at 300 eV and Γ. They were interpolated to 4×4×4 wavevectors. The long-ranged forces of the Born charges are left out in this cell, where the filled and empty levels at that k-point, which may be a defect's, lie within 0.5 eV, and the levels there are smeared by 0.05 eV. A mode's diffusivity sums its couplings to the others by the heat flux, and we gave that sum's delta function a Gaussian's standard deviation of 0.34 meV, which is four spacings of the lower half of the modes. The modes have Bose–Einstein statistics, and the structure is frozen at every temperature. Anharmonicity, the long free paths of sound waves, any electrons' heat and a film's interfaces are left out.", "known_error": "It usually reads low, and it failed its check on changes. For about 35 chalcogenide glasses and films at room temperature, it gave a median of about 0.75 of the measured value, and 0.6 to 1.15 for eight in ten. Most bulk selenides read about 0.7, as did Ge₂Sb₂Te₅, the best-measured film, while one laboratory's films and two Te-rich glasses mostly read high. It followed the changes among bulk Ge–Ga–Se glasses, but among like tellurides it did worse than assuming none. Other temperatures are unchecked, and many such glasses soften or crystallise below 600 K.", "at_300_k_w_per_m_k": 0.157, "along_x_y_and_z_at_300_k_w_per_m_k": [0.161, 0.161, 0.148], "by_temperature_w_per_m_k": {"100 K": 0.143, "150 K": 0.151, "200 K": 0.154, "250 K": 0.156, "300 K": 0.157, "400 K": 0.157, "500 K": 0.158, "600 K": 0.158}}, "run_times": ["r²SCAN+rVV10 relaxation, perturbation theory and Allen–Feldman sums in our DFT code (100 atoms): 930 s on 16 vCPUs (AMD EPYC)."]}